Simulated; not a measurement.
{"material": "amorphous SiO₂/largely crystalline HfO₂ with an oxide layer of 75% Ho and 25% Nb", "family": "dipole layers between amorphous silica and largely crystalline hafnia", "design": {"dopant": "Nb", "codopant": "Ho", "share": 75}, "added_cations_1e14_per_cm2": {"Ho": 5.44, "Nb": 1.81}, "method": "Learned potentials made this structure. NEP89 quenched the two films, and PET-MAD relaxed them, and then, with every mass set to 25 u, melted the middle of the stack at 5000 K, held it at 3200 K for 4.5 ps, cooled it to 1400 K in 9 ps and then to 100 K, and relaxed it. r²SCAN in our DFT code at 500 eV (PAW, Γ point, dipole correction) then relaxed it for up to 12 steps, towards 0.12 eV/Å. Atoms tagged 0 stayed where the potentials put them, and those tagged 2 moved as one body. The undoped stacks' and crystalline oxides' values were calculated beforehand in our DFT code, with the same PAW files. A threshold shift is the vacuum step of a blank, which is the same stack with a layer of HfO₂, less this stack's. The learned potential is poor for open 4f shells, so it melted Y in place of Ho, and only the DFT relaxation tells the two apart. There Ho is trivalent, with its 4f electrons held in the core, so their levels are left out of the gap.", "check_against_measurements": "This method missed its check: for six elements, differences between mean shifts were 0.32 V off, where 0.25 was allowed and predicting no change gives 0.44. That supports a large change's direction, and not its size. The other quantities are unchecked. No measured shift was compared for Ho. No measured shift was compared for Nb.", "limits": "There is no silicon channel, gate metal or fixed charge, and the layer was put at the interface by hand. The potentials have no explicit long-range electrostatics. PET-MAD's energies favour large dipoles more than r²SCAN's do, so it probably exaggerates differences between layers. The slab's free faces can set its gap. The melt's height is fixed by an assumed volume for each oxide, which the added thickness mostly repeats.", "note": "This is one small glass. Its step scatters from glass to glass by 0.6 to 1.2 V, depending on the layer, so only the mean of many is a prediction. A state's shares are as our DFT code divides it among the atoms, and another division would give other shares.", "caution": "Some of these results are doubtful; see the notes after them.", "zero_of_the_shifts": "The blank only adds HfO₂ to HfO₂, which should shift nothing, yet its vacuum step lies 0.26 ± 0.05 V from that of the stack with no layer, for an unknown cause. So the zero of these shifts is unsure by about that much, and those from the blank were mostly more negative than the measured ones.", "threshold_shift_of_all_cells_V": {"mean": -0.393, "standard_error": 0.077, "cells": 127, "mean_from_the_stack_with_no_layer": -0.137}, "r2SCAN": {"vacuum_step_hafnia_less_silica_eV": -0.721, "slab_gap_eV": 3.653, "highest_filled_state_shares": {"Si": 0.0, "O": 0.95, "Hf": 0.02, "Ho": 0.02, "Nb": 0.0}, "lowest_empty_state_shares": {"Si": 0.0, "O": 0.32, "Hf": 0.05, "Ho": 0.01, "Nb": 0.61}, "threshold_shift_V": -0.905, "largest_force_left_eV_per_angstrom": 1.651, "dopants": {"Ho": {"effective_coordination_number": 5.11, "oxygen_bond_angstrom": 2.25, "share_of_its_oxygens_on_Si": 0.29, "share_of_its_oxygens_on_Hf": 0.67}, "Nb": {"effective_coordination_number": 4.3, "oxygen_bond_angstrom": 1.889, "share_of_its_oxygens_on_Si": 0.25, "share_of_its_oxygens_on_Hf": 0.62}}, "Si_O_Si_bridges": 44, "oxygens_on_one_Si": 9, "O_O_bonds": 0}, "structure_from_the_learned_potentials": {"cell_angstrom": [10.5, 10.5, 29.0], "elements": "Si Si O O Si O O Si O Si Si Si O O O O Si Si O O O O Si O O O O O Si O Si O O O O O Si O Si O Si O O O O O O O O O Si O Si Si Si Si O Si O O O O O Si Si O O O O O O Si O O O O O O Hf O O O O O Hf O O Hf O Hf O O Hf O O O Hf Hf O Hf Hf O O Hf O O O O Hf Hf O Hf Hf Hf O O O O Hf O O O O O O O Hf O Hf Hf O O Hf O O O O Hf Hf Hf O Hf O O Ho O Ho O Nb O Ho O O O O Ho O Ho O Ho O O Nb O O O", "tags": "1001111011100101110100101010010110101001110001111110100011100001001110101122122121122222211111211212222112122221212111122211111121222121212111221111111111111111111111", "positions_angstrom": [[7.368, 4.268, 11.88], [10.06, 7.42, 6.128], [2.42, 7.739, 7.266], [3.713, 8.213, 9.622], [4.166, 6.119, 16.404], [0.57, 3.468, 9.235], [6.211, 5.919, 9.708], [6.4, 3.985, 6.674], [5.772, 10.482, 10.619], [2.447, 1.698, 11.789], [8.661, 1.778, 11.928], [7.18, 6.887, 5.822], [9.618, 8.591, 7.18], [1.629, 1.346, 13.126], [2.889, 2.609, 8.19], [0.767, 9.338, 9.767], [0.586, 3.602, 10.847], [7.525, 5.048, 9.256], [6.654, 5.325, 5.732], [0.266, 5.146, 11.209], [2.307, 5.9, 5.471], [6.117, 7.909, 5.091], [5.063, 5.372, 10.739], [0.992, 3.598, 6.665], [4.176, 4.362, 9.832], [8.722, 7.001, 5.262], [9.909, 7.596, 11.228], [6.251, 1.048, 8.238], [8.091, 9.01, 7.545], [5.789, 4.635, 12.03], [3.432, 8.661, 8.117], [2.054, 0.862, 10.442], [9.97, 2.63, 11.486], [0.709, 1.144, 8.112], [7.595, 3.836, 10.337], [4.889, 4.062, 7.244], [9.464, 6.081, 11.016], [2.571, 5.163, 7.945], [4.986, 8.916, 5.716], [2.035, 7.746, 11.59], [1.56, 0.118, 9.095], [0.51, 9.497, 12.539], [0.806, 8.001, 5.224], [0.138, 6.085, 6.889], [6.625, 2.439, 6.093], [5.962, 0.458, 13.361], [8.001, 1.2, 10.542], [8.331, 5.57, 12.108], [8.961, 0.752, 13.088], [8.84, 5.952, 9.513], [3.601, 8.006, 11.204], [2.778, 10.134, 8.109], [0.665, 8.602, 11.228], [1.266, 2.675, 7.999], [3.678, 4.028, 8.311], [6.469, 0.862, 6.614], [4.299, 6.575, 11.5], [5.05, 0.14, 12.074], [7.659, 2.923, 12.727], [7.447, 4.266, 7.874], [7.717, 10.283, 6.557], [4.834, 8.659, 7.322], [3.55, 8.438, 5.03], [6.961, 0.364, 9.598], [1.484, 5.181, 6.719], [7.299, 7.582, 7.307], [3.293, 7.504, 16.337], [7.78, 9.555, 9.043], [2.054, 3.24, 11.435], [5.354, 0.035, 5.689], [4.19, 9.21, 12.114], [2.321, 7.546, 5.652], [4.91, 7.748, 19.84], [0.54, 7.072, 15.806], [3.616, 4.369, 23.919], [6.061, 7.863, 23.967], [0.012, 2.081, 18.944], [6.381, 6.111, 22.155], [7.498, 0.863, 22.435], [7.408, 8.348, 13.864], [3.66, 6.108, 21.959], [10.158, 7.79, 19.647], [2.447, 7.896, 20.314], [8.914, 9.611, 21.958], [7.498, 4.362, 22.441], [8.868, 7.864, 23.916], [3.614, 0.864, 23.91], [2.249, 7.86, 22.437], [6.056, 0.859, 23.96], [2.117, 3.238, 15.766], [6.104, 8.174, 16.476], [7.722, 9.496, 18.281], [9.039, 9.45, 19.792], [10.158, 4.388, 20.155], [8.862, 0.865, 23.911], [4.838, 4.431, 19.79], [1.022, 4.273, 18.673], [10.162, 6.111, 23.544], [1.227, 1.218, 15.868], [2.249, 4.362, 22.441], [4.914, 9.609, 23.538], [6.38, 2.613, 22.153], [1.134, 9.612, 22.157], [6.289, 4.26, 18.368], [3.626, 2.28, 14.992], [6.06, 4.358, 23.97], [2.164, 5.982, 18.478], [8.908, 2.616, 21.959], [4.911, 6.11, 23.546], [2.246, 0.863, 22.439], [3.659, 2.619, 21.96], [8.989, 6.08, 19.743], [7.501, 7.861, 22.44], [3.646, 2.66, 19.702], [1.13, 6.111, 22.15], [8.016, 0.846, 20.194], [5.216, 9.888, 18.458], [10.39, 10.042, 18.256], [8.883, 2.754, 19.922], [8.866, 4.369, 23.916], [3.662, 9.609, 21.954], [1.129, 2.612, 22.149], [2.84, 0.851, 20.267], [7.692, 7.882, 20.275], [2.378, 4.274, 20.339], [7.951, 5.529, 15.183], [6.728, 6.971, 14.972], [8.624, 1.089, 16.658], [10.161, 9.61, 23.546], [3.646, 6.107, 19.808], [0.811, 7.859, 23.966], [0.805, 0.863, 23.968], [4.911, 2.612, 23.545], [7.631, 4.393, 20.309], [0.809, 4.359, 23.967], [7.426, 6.101, 18.364], [3.618, 7.862, 23.909], [3.608, 9.499, 19.754], [10.16, 2.612, 23.543], [6.391, 7.902, 18.507], [10.114, 5.722, 18.027], [6.761, 0.888, 17.995], [6.385, 9.61, 22.147], [8.908, 6.113, 21.958], [9.892, 5.207, 15.873], [2.414, 9.344, 14.709], [1.09, 7.834, 17.861], [10.034, 9.871, 15.25], [0.964, 10.348, 14.199], [3.036, 5.014, 16.099], [2.098, 6.608, 14.566], [4.894, 6.159, 14.917], [4.929, 6.074, 17.837], [7.743, 2.789, 18.284], [1.12, 4.579, 14.545], [4.11, 9.598, 16.382], [2.604, 3.026, 17.992], [7.849, 10.251, 14.627], [0.264, 3.381, 16.849], [5.628, 2.493, 14.841], [6.033, 0.679, 16.127], [4.029, 1.426, 11.994], [10.362, 1.142, 17.228], [5.848, 3.762, 16.542], [2.654, 9.461, 18.002], [5.364, 2.085, 18.865]]}, "structure_after_r2SCAN": {"cell_angstrom": [10.5, 10.5, 29.0], "elements": "Si Si O O Si O O Si O Si Si Si O O O O Si Si O O O O Si O O O O O Si O Si O O O O O Si O Si O Si O O O O O O O O O Si O Si Si Si Si O Si O O O O O Si Si O O O O O O Si O O O O O O Hf O O O O O Hf O O Hf O Hf O O Hf O O O Hf Hf O Hf Hf O O Hf O O O O Hf Hf O Hf Hf Hf O O O O Hf O O O O O O O Hf O Hf Hf O O Hf O O O O Hf Hf Hf O Hf O O Ho O Ho O Nb O Ho O O O O Ho O Ho O Ho O O Nb O O O", "tags": "1001111011100101110100101010010110101001110001111110100011100001001110101122122121122222211111211212222112122221212111122211111121222121212111221111111111111111111111", "positions_angstrom": [[7.268, 4.254, 12.23], [10.06, 7.42, 6.128], [2.42, 7.739, 7.266], [3.718, 8.123, 9.568], [3.242, 5.367, 15.656], [0.591, 3.445, 9.26], [6.193, 5.847, 9.702], [6.4, 3.985, 6.674], [5.45, 10.343, 10.333], [2.216, 1.416, 11.832], [8.546, 1.594, 11.944], [7.18, 6.887, 5.822], [9.618, 8.591, 7.18], [1.318, 1.089, 13.119], [2.889, 2.609, 8.19], [0.71, 9.155, 9.367], [0.509, 3.385, 10.878], [7.451, 4.834, 9.375], [6.654, 5.325, 5.732], [0.281, 4.942, 11.367], [2.307, 5.9, 5.471], [6.117, 7.909, 5.091], [5.03, 5.327, 10.725], [0.992, 3.598, 6.665], [4.155, 4.285, 9.843], [8.722, 7.001, 5.262], [9.834, 7.376, 10.906], [6.251, 1.048, 8.238], [8.091, 9.01, 7.545], [5.666, 4.723, 12.106], [3.432, 8.661, 8.117], [1.954, 0.616, 10.444], [9.871, 2.334, 11.316], [0.709, 1.144, 8.112], [7.33, 3.763, 10.562], [4.889, 4.062, 7.244], [9.459, 5.84, 10.976], [2.571, 5.163, 7.945], [4.986, 8.916, 5.716], [1.834, 7.634, 11.311], [1.494, 0.032, 9.006], [0.098, 9.596, 11.818], [0.806, 8.001, 5.224], [0.138, 6.085, 6.889], [6.625, 2.439, 6.093], [5.956, 0.238, 12.926], [7.742, 1.058, 10.618], [8.39, 5.449, 12.105], [8.762, 0.464, 13.067], [8.888, 5.537, 9.514], [3.419, 7.875, 11.111], [2.778, 10.134, 8.109], [0.506, 8.449, 10.81], [1.266, 2.675, 7.999], [3.678, 4.028, 8.311], [6.469, 0.862, 6.614], [4.155, 6.488, 11.428], [4.849, -0.057, 11.822], [7.736, 2.78, 12.792], [7.447, 4.266, 7.874], [7.717, 10.283, 6.557], [4.834, 8.659, 7.322], [3.55, 8.438, 5.03], [6.823, 0.265, 9.571], [1.484, 5.181, 6.719], [7.299, 7.582, 7.307], [2.298, 6.686, 15.553], [7.732, 9.508, 9.043], [1.962, 2.99, 11.487], [5.354, 0.035, 5.689], [3.948, 9.092, 12.028], [2.321, 7.546, 5.652], [4.013, 6.955, 19.082], [-0.279, 6.062, 14.927], [2.702, 3.563, 23.131], [5.148, 7.057, 23.179], [-0.798, 1.368, 18.345], [5.467, 5.305, 21.367], [6.584, 0.057, 21.647], [6.482, 7.793, 13.293], [2.747, 5.302, 21.17], [9.276, 6.929, 18.748], [1.544, 7.085, 19.535], [8.001, 8.805, 21.17], [6.585, 3.556, 21.653], [7.955, 7.058, 23.128], [2.701, 0.058, 23.122], [1.336, 7.054, 21.648], [5.143, 0.053, 23.172], [1.394, 2.244, 15.114], [5.146, 7.324, 15.707], [6.914, 8.615, 17.485], [8.185, 8.574, 19.034], [9.243, 3.636, 19.396], [7.949, 0.059, 23.123], [3.934, 3.656, 19.022], [0.129, 3.488, 17.904], [9.249, 5.305, 22.756], [0.547, 0.32, 15.455], [1.336, 3.556, 21.653], [4.001, 8.803, 22.75], [5.466, 1.807, 21.364], [0.221, 8.806, 21.369], [5.422, 3.511, 17.62], [3.056, 1.032, 15.117], [5.146, 3.552, 23.182], [1.252, 5.195, 17.658], [7.995, 1.81, 21.17], [3.998, 5.304, 22.758], [1.333, 0.057, 21.651], [2.746, 1.813, 21.172], [8.093, 5.289, 18.916], [6.588, 7.055, 21.652], [2.78, 1.876, 18.95], [0.217, 5.305, 21.361], [7.128, 0.04, 19.364], [4.386, 9.113, 17.772], [9.646, 9.259, 17.726], [7.978, 2.006, 19.159], [7.953, 3.563, 23.128], [2.749, 8.803, 21.166], [0.216, 1.806, 21.361], [1.958, 0.051, 19.476], [6.808, 7.047, 19.504], [1.476, 3.497, 19.557], [7.25, 4.877, 13.97], [5.771, 6.243, 14.091], [7.936, 0.246, 16.132], [9.248, 8.805, 22.758], [2.728, 5.328, 19.016], [-0.102, 7.053, 23.178], [-0.108, 0.057, 23.18], [3.998, 1.806, 22.757], [6.708, 3.605, 19.52], [-0.104, 3.553, 23.178], [6.54, 5.325, 17.548], [2.705, 7.056, 23.121], [2.704, 8.686, 18.974], [9.247, 1.806, 22.755], [5.478, 7.096, 17.728], [9.184, 4.83, 17.174], [5.952, 0.05, 17.419], [5.472, 8.804, 21.359], [7.995, 5.307, 21.17], [9.082, 4.248, 15.055], [1.762, 8.813, 14.025], [0.256, 6.986, 16.883], [9.428, 8.959, 14.637], [0.283, 9.798, 13.726], [2.296, 4.086, 15.313], [1.294, 5.467, 13.714], [3.925, 5.455, 14.148], [3.988, 5.327, 17.104], [6.866, 2.013, 17.515], [0.309, 3.597, 13.853], [3.28, 8.924, 15.646], [1.733, 2.228, 17.283], [7.297, 9.545, 14.225], [-0.498, 2.512, 16.112], [4.895, 1.657, 14.408], [5.447, -0.19, 15.485], [3.826, 1.231, 12.124], [9.644, 0.34, 16.733], [5.201, 3.254, 15.709], [1.817, 8.626, 17.206], [4.484, 1.343, 18.053]]}, "notes_on_the_results": {"known_limit": "Where our DFT code holds a lanthanide's 4f shell in the core, it uses pslibrary's PAW files with an added f projector. That projector was set by agreement with VASP, so a repeat in VASP isn't wholly independent. "}, "run_times": ["melt and quench of 2 cells with the learned potential PET-MAD, 64 runs (166 atoms): 2,017 to 4,886 s each on 4 vCPUs (AMD EPYC, Intel Xeon).", "r²SCAN relaxation in our DFT code, 128 runs (166 atoms): 128 to 1,450 s each on 16 vCPUs (AMD EPYC, Intel Xeon).", "HSE06 single point in our DFT code, 4 runs (166 atoms): 413 to 630 s each on 16 vCPUs (AMD EPYC)."]}